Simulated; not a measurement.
{"series": "Rh(CH2CHCHCH2)(Cp)* + O* → Rh(CH2CHCCH2)(Cp)* + OH* (Cp is cyclopentadienyl, C5H5) on Rh(111)", "what_changes": "the layer that covers the face", "about": "These values are gathered from the members' own records, and the series may have further members that aren't given here. A pair of members is compared in the methods that have both. The methods disagree on it if two put it in opposite orders, each by more than any stated margin, and it's otherwise too close to tell if one is within that margin. Signs are counted likewise. A percentage is null where the mean size is within the margin. Agreement between methods doesn't show that they're right.", "quantities": [{"quantity": "the top above the reactants, in eV", "methods_and_checks": ["Plane-wave PAW DFT. rev-vdW-DF2 made the structures and vibrations, from starts that learned potentials proposed, and r²SCAN+rVV10, optB88-vdW and RPBE are single points on those structures. optB88-vdW is close kin to rev-vdW-DF2, so their agreement shows little. RPBE has no dispersion, so it binds large fragments too weakly, to the slab and to each other. A star marks what is adsorbed. Energies are electronic, with no zero-point energy unless they say so. PET-MAD ran with D3 dispersion. A covered cell keeps its whole layer, and no barrier to getting through that is counted. Against 15 barriers of small molecules on Ru, Rh, Ir and NiAl, derived from measurements (three are those of functionals that match molecular beams, one of them RPBE), the mean absolute error was 0.41 eV (46% of the mean size) in rev-vdW-DF2, 0.50 (55%) in r²SCAN+rVV10, 0.35 (39%) in optB88-vdW and 0.16 (18%) in RPBE. On average rev-vdW-DF2 put the 7 from the gas 0.56 eV (77%) too low, the 5 splittings on the surface 0.29 eV (31%) too low and the 3 recombinations 0.28 eV (22%) too high. In rev-vdW-DF2, 29 differences between them of over 0.2 eV (0.87 on average) were 58% off, and 86% had the right sign. So rev-vdW-DF2 missed our pass mark (0.2 eV and 25%, with differences under 50% off and 85% right in sign). RPBE met it. Trends between faces are barely tested. No measured case had a halogen, a precursor or a large ligand, or was on Mo or a silicide. That check is of clean faces. Among spectators only two values were checked, water's binding among O on Ru and CO's barrier to burning among O on Rh (with 0.44 of a layer, against the measured 0.5), and the mean absolute error was 0.18 eV (20% of the mean size) in rev-vdW-DF2, 0.33 (37%) in r²SCAN+rVV10, 0.18 (21%) in optB88-vdW and 0.27 (30%) in RPBE. These are too few for a pass."], "members": [{"member": "none", "rev-vdW-DF2": 1.57, "r²SCAN+rVV10": 1.71, "optB88-vdW": 1.59, "RPBE": 1.78}, {"member": "O*, 16 in the cell, or 10.2 a nm²", "note": "Its own record lists doubts.", "rev-vdW-DF2": 1.9, "r²SCAN+rVV10": 2.47, "optB88-vdW": 1.82, "RPBE": 0.53}], "agreement": {"margin": 0.05, "all methods but RPBE": {"on_each_member's_sign": {"agree": 2, "disagree": 0}, "on_each_pair's_order": {"agree": 1, "disagree": 0}}, "all methods": {"on_each_member's_sign": {"agree": 2, "disagree": 0}, "on_each_pair's_order": {"agree": 0, "disagree": 1}}, "r²SCAN+rVV10 against rev-vdW-DF2": {"on_each_member's_sign": {"agree": 2, "disagree": 0}, "on_each_pair's_order": {"agree": 1, "disagree": 0}, "mean_difference": 0.355, "mean_absolute_difference_as_percent_of_the_mean_size": 20.5, "mean_absolute_difference_in_changes_between_members_as_percent_of_their_mean_size": 130.3}, "optB88-vdW against rev-vdW-DF2": {"on_each_member's_sign": {"agree": 2, "disagree": 0}, "on_each_pair's_order": {"agree": 1, "disagree": 0}, "mean_difference": -0.03, "mean_absolute_difference_as_percent_of_the_mean_size": 2.9, "mean_absolute_difference_in_changes_between_members_as_percent_of_their_mean_size": 30.3}, "RPBE against rev-vdW-DF2": {"on_each_member's_sign": {"agree": 2, "disagree": 0}, "on_each_pair's_order": {"agree": 0, "disagree": 1}, "mean_difference": -0.58, "mean_absolute_difference_as_percent_of_the_mean_size": 45.5, "mean_absolute_difference_in_changes_between_members_as_percent_of_their_mean_size": 478.8}}}]}